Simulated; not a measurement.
{"formula": "Ru4CuGa5", "space_group": "P4/mmm", "property": "magnetic ground state among collinear orders", "method": {"name": "r²SCAN", "program": "dft", "known_error": "On metals with no moment on V to Ni or in an f shell in our tests, it told rightly whether a magnet has a net moment or is an antiferromagnet in 4 of 7, gave moments to 7 of 18 that have no magnetic order, and made weak magnets' moments several times too large. Its competing phases and elements may have used any of our builds. Put on one zero, their energies agreed within 0.13 meV per atom in nine of ten, but about one magnetic run in fifty ended in another state."}, "notes": ["The moments are spins alone, and a site's is that within a sphere whose radius is about 0.4 of its atom's shortest bond.", "A label such as Ru2 counts that element's sites, in the structure's order."], "caution": "Some of these results are doubtful; see the notes after them.", "values": {"magnetic_order": "ferromagnetic", "kind_of_order_is_decided_in_this_method": false, "net_moment_μB_per_formula_unit": 0.33, "magnetisation_T": 0.029, "site_moments_μB": {"Ru2": 0.14}, "spin_polarisation_at_fermi_level_percent": -15, "list_of_orders": [{"order": "parallel spins", "energy_meV_per_magnetic_atom": -1.4}, {"order": "no moments", "energy_meV_per_magnetic_atom": 0}]}, "structure": {"cell": {"a": 3.041, "c": 14.535}, "sites": [["Ru", "2g", 0, 0, 0.1923], ["Ru", "2g", 0, 0, 0.3983], ["Cu", "1a", 0, 0, 0], ["Ga", "1d", 0.5, 0.5, 0.5], ["Ga", "2h", 0.5, 0.5, 0.1004], ["Ga", "2h", 0.5, 0.5, 0.2975]], "relaxed_in": "r²SCAN", "starting_structure": "a calculated one from the Alexandria database"}, "ground_state": {"method": "r²SCAN", "program": "dft", "energy_above_hull_meV_per_atom": 49}, "notes_on_the_results": {"notes": ["By their coarse meshes of k-points, the list's energies can be several meV off.", "The polarisation is averaged over about 0.1 eV, and is negative since it favours the minority spin.", "The magnetic order is undecided, since the lowest states are too close to rank with confidence. One of them has no moments, and the values are for another. DFT often gives a metal weak moments that the real one lacks, so this one's may not be real.", "No state is clearly lower than this one, of those found from eight collinear starts. The list's distances and energies, per magnetic atom, are from rougher runs with fewer k-points, on the structure relaxed from parallel spins. With the two compared states relaxed and with the full k-points, the best other state lies 1.1 meV per magnetic atom higher. One rougher run, whose opposed spins are slight within the atomic spheres, ended level with parallel spins, and isn't counted among the other states. The atoms that count as magnetic here are half of the Ru."]}}